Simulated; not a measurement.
{"formula": "SrMgPd2Ga", "space_group": "I-4m2", "property": "optical response and colour of a metal", "method": {"name": "r²SCAN", "program": "dft", "known_error": "In our tests on 21 metals, its reflectance near 633 nm missed the measured one by 4 percentage points in the median, but by 19 to 28 in copper, TiN and AuAl₂, and in an earlier test by 38 in VN."}, "notes": ["The spectrum is that of independent particles, without local fields or spin–orbit coupling. The free electrons' damping isn't calculated, but taken as 0.1 eV. The transitions between bands are smeared by 0.1 eV, and their lifetimes, which would smooth peaks and dips, are left out.", "A reflectance is a flat surface's at normal incidence, and the colour is that of its mirror reflection in daylight. They and ε are means over polarisations. The film is free-standing and has that mean ε, and the sunlight is AM1.5G. The sphere is far smaller than the wavelength, and a value for a range is a mean over photon energy.", "The lowest plasmon is taken as the first energy at which ε₁ rises through zero with an ε₂ under 2, or under 5 if that zero is sharp. The strongest peak of energy loss can lie far higher. Over 8 eV ε₁ often grazes zero, so the plasmon can be many eV wide, and another zero could have counted. Its energy hasn't been tested against measurement."], "values": {"unscreened_plasma_energy_of_free_electrons_eV": 5.27, "least_unscreened_plasma_energy_over_polarisations_eV": 4.48, "polarisation_of_plasmon_and_onset": "across c", "lowest_plasmon_eV": 9.1, "interband_onset_eV": null, "reflectance_percent": {"450 nm": 51, "550 nm": 66, "633 nm": 75, "650 nm": 76}, "permittivity_at_633_nm": {"ε1": -13, "ε2": 9.6}, "interband_ε2": {"0.5 eV": 48, "0.75 eV": 41, "1 eV": 33, "1.25 eV": 31, "1.5 eV": 22, "2 eV": 8.6, "3 eV": 6.8, "5 eV": 3.4}, "plasmonic_quality_−ε1/ε2_at_633_nm": 1.4, "colour_CIELAB": {"L*": 85, "a*": 3, "b*": 14, "C*": 14}, "sunlight_absorbed_by_an_opaque_piece_percent": 30, "daylight_through_a_10_nm_film_percent": 42, "width_of_hyperbolic_range_eV": 0.0, "absorption_of_a_small_sphere_in_water_um2_per_um3": {"400 to 700 nm": 30, "700 to 1350 nm": 3.9}, "mean_interband_ε2_from_800_to_2500_nm": 36}, "structure": {"cell": {"a": 4.277, "c": 11.422}, "sites": [["Sr", "2a", 0, 0, 0], ["Mg", "2c", 0, 0.5, 0.25], ["Pd", "4e", 0, 0, 0.3804], ["Ga", "2d", 0, 0.5, 0.75]], "relaxed_in": "r²SCAN", "starting_structure": "a calculated one from the Alexandria database"}, "ground_state": {"method": "r²SCAN", "program": "dft", "energy_above_hull_meV_per_atom": 65, "magnetic_order": "none"}, "notes_on_the_results": {"notes": ["The free electrons' plasma energy is 5.27 eV (5.6 across c and 4.5 along c). The plasmon is given for light polarised across c, where the crystal conducts best. That polarisation's ε₁ first rises through zero at 6.10 eV, but with an ε₂ of 2.0 that is too damped to count as a plasmon. With such a loss a zero counts only if its width is under a fifth of its energy, and this one's width is 2.23 eV. The lowest zero that is sharp, or has little loss, is the plasmon at 9.10 eV. By axis, the lowest plasmons are: none under 8 eV (a zero at 6.10 eV is too damped) across c and 6.51 eV (a zero at 0.66 eV is too damped) along c.", "For light polarised across c, the ε₂ of the transitions between bands is already over 1 at 0.3 eV, the lowest energy that is looked at, so no onset is given. A clear window, in which it stays under 1 just above the plasmon, is looked for only where the plasmon lies under 5 eV.", "The absorption of a small sphere of it in water has no strong, clear peak between 0.5 and 5 eV, but rises to 130 μm² per μm³ by 5 eV. The sphere's plasmon needs ε₁ near −3.5 and a small ε₂.", "From 6.10 eV to 6.50 eV, ε₁ is negative for one polarisation and positive for another, and that is the widest of several such stretches. But to count as hyperbolic it has to be larger in size than ε₂ in both, and no such range is 0.05 eV wide. Within that stretch it comes nearest at 6.36 eV, where ε is 0.21 + 2.3i across c and −0.18 + 1.9i along c."]}, "run_times": {"this_property": ["r²SCAN single point with independent-particle optics (5 atoms, 576 k-points, 83 bands, k·p interpolation between the k-points): 53 s on 4 vCPUs (AMD EPYC)."]}}